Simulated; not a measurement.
{"formula": "Bi2MgSnO6", "space_group": "R3", "property": "electronic permittivity and Born charges", "method": {"name": "HSE06 perturbation theory, with the ions held, on the structure from r²SCAN", "program": "dft", "known_error": "In our tests of HSE06 on 19 crystals without moments, the electronic permittivity was typically 2% from the measured one, and at worst 35% too low."}, "notes": ["The indices and the reflectance, at normal incidence, hold well below the gap and above the vibrations, and the polarisability is by Clausius and Mossotti's relation. A single permittivity is a mean over directions, and the single index and the reflectance follow from the mean electronic permittivity. The principal indices are listed lowest first, and the birefringence is their spread.", "Tensors have x along a and y in the plane of a and b, and a Born tensor is that of the atom at its site's listed position, with a row for each direction of the field. An element's sites are numbered in the structure's order.", "The structure's stability wasn't tested in HSE06.", "The values leave out spin–orbit coupling.", "The remaining notes are on the crystal's structure and ground state.", "With spin–orbit coupling a gap in r²SCAN is usually too narrow, so it needn't be nearer the real one than the gap without."], "caution": "Some of these results are doubtful; see the notes after them.", "structure": {"cell": {"a": 5.7, "c": 14.234}, "sites": [["Bi", "3a", 0, 0, 0], ["Bi", "3a", 0, 0, 0.5003], ["Mg", "3a", 0, 0, 0.2188], ["Sn", "3a", 0, 0, 0.7154], ["O", "9b", 0.1027, 0.3617, 0.2823], ["O", "9b", 0.1046, 0.7502, 0.7821]], "relaxed_in": "r²SCAN", "starting_structure": "a calculated one, made by putting other elements into a structure from the Materials Project or the Crystallography Open Database and relaxing it with the learned potential PET-OMat"}, "values": {"electronic_permittivity": 4.88, "refractive_index": 2.21, "principal_refractive_indices": [2.178, 2.226, 2.226], "birefringence": 0.048, "reflectance_below_the_gap": 0.142, "electronic_polarisability_Å3_per_formula_unit": 18.0, "electronic_permittivity_tensor": [[4.95, 0, 0], [0, 4.95, 0], [0, 0, 4.74]], "born_charges_e": [{"site": "Bi1", "mean": 4.59, "tensor": [[4.88, -0.5, 0], [0.5, 4.88, 0], [0, 0, 4.03]]}, {"site": "Bi2", "mean": 4.5, "tensor": [[4.41, 0.42, 0], [-0.42, 4.41, 0], [0, 0, 4.67]]}, {"site": "Mg", "mean": 2.26, "tensor": [[2.28, 0.02, 0], [-0.02, 2.28, 0], [0, 0, 2.22]]}, {"site": "Sn", "mean": 3.88, "tensor": [[3.93, 0.26, 0], [-0.26, 3.93, 0], [0, 0, 3.78]]}, {"site": "O1", "mean": -2.49, "tensor": [[-2.61, -0.57, 0.67], [-0.27, -2.33, 0.44], [0.62, 0.22, -2.53]]}, {"site": "O2", "mean": -2.59, "tensor": [[-2.94, 0.15, 0.67], [-0.02, -2.45, 0.46], [0.51, 0.58, -2.37]]}]}, "ground_state": {"method": "r²SCAN", "program": "dft", "energy_above_hull_meV_per_atom": 31, "magnetic_order": "none"}, "notes_on_the_results": {"notes": ["Those differ slightly, which adds to the error of any difference between the runs, and can by itself fail a check.", "The field's first k-mesh was too coarse, so HSE06's response is from a finer one.", "The remaining notes are on the crystal's structure and ground state.", "Without spin–orbit coupling, a wide gap in r²SCAN of an oxide of Bi is typically within about 10% of the measured edge of absorption."]}, "run_times": {"this_property": ["HSE06 single point (10 atoms, 25 k-points): 5 s on 16 vCPUs (AMD EPYC).", "HSE06 DFPT permittivity and Born charges with their ground state (10 atoms, 25 k-points): 3.5 min on 16 vCPUs (AMD EPYC).", "HSE06 DFPT permittivity and Born charges with their ground state (10 atoms, 4×4×4 k-mesh, further k-points of its own for the field's response): 28 s on 16 vCPUs (AMD EPYC).", "Together these used 65 vCPU-minutes."]}}